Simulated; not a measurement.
{"fragment": "H", "formula": "H", "covered_by": "dmbd*, 2 in the cell, or 1.2 a nm²", "abbreviations": {"dmbd": "2,3-dimethylbutadiene, C6H10"}, "face": "Ru(10-15)", "about": "Part of a network of reactions for the thermal atomic layer deposition of Ru on itself. The slab was cut from the crystal at rev-vdW-DF2's lattice (a = 2.711, c = 4.276 Å), and is 7.2 Å thick, with its lowest 50% of atoms held. It has narrow (0001) terraces, between steps of both close-packed sorts. In rev-vdW-DF2's tests of this slab with Cl, CO and an adatom, a finer k-mesh than the energies' moved an energy of adsorption by up to 0.01 eV (0.6%), a wider cell (where the site was the same) by 0.01 eV (0.6%), and more held layers by 0.13 eV (7.0%), where the percentages are of those energies' mean size.", "method": "Plane-wave PAW DFT in our DFT code. rev-vdW-DF2 made the structures and vibrations, from starts that learned potentials proposed, and r²SCAN+rVV10, optB88-vdW and RPBE are single points on those structures. optB88-vdW is close kin to rev-vdW-DF2, so their agreement shows little. RPBE has no dispersion, so it binds large fragments too weakly, to the slab and to each other. A star marks what is adsorbed. Energies are electronic, with no zero-point energy unless they say so. PET-MAD ran with D3 dispersion. The slab is Ru100, with its lowest 50 atoms held, in a cell of 1.69 nm² by 25 Å, with a dipole correction. Its k-mesh is 2×2 shifted for structures and 2×2 shifted for energies, which are extrapolated from a Gaussian smearing of 0.2 eV. Each energy had a search for lower electronic states. rev-vdW-DF2's also tested for a magnet, and the other methods have spin only where it found one. In a bond or a structure the slab's atoms are marked (s) and the layer's (l), and z is from the slab's highest atom under the layer alone. Atoms count as bonded within 1.22 times the sum of their covalent radii plus 0.1 Å, and hollows of different stacking aren't told apart. Wavenumbers are with the slab held still, so by the reduced mass the stretch of a bond to one of its atoms is too low, by up to about half where that atom is much the lighter. The layer is held still too, so the stretch of a heavy atom's bond to one of its light atoms can be several times too low. The layer's copies are spectators, and whatever the equation names is added to them. Every structure has that same count, which stay whole on the slab but are arranged anew, and its energy is taken against the layer alone, as its own search arranged it, which needn't be the lowest way. What is added can squeeze the spectators into the rest of a small cell, which can cost more than on a wide face at this coverage. Only a metal atom that is added, bare or in a complex, may bond to spectators, and not if one of its ligands is their like. Any other bond to one counts as another species, and so as another step. Whether such a layer would form, or last at a process's temperature, isn't tested here.", "the_layer_alone_in_rev-vdW-DF2": {"copies_by_their_bonds": {"C to 1 Ru (×3); C to 2 Ru": 1, "C to 1 Ru (×2); C to 2 Ru (×2)": 1}}, "known_errors": ["Against 9 binding energies of H, O and small molecules on Ru, Rh and Ir, derived from measurements, the mean absolute error was 0.33 eV (29% of the mean size) in rev-vdW-DF2, 0.49 (43%) in r²SCAN+rVV10, 0.33 (29%) in optB88-vdW and 0.29 (25%) in RPBE. In rev-vdW-DF2, all of them were too strong. RPBE's error is mostly that of NH₃ and two alkanes, which it binds too weakly or not at all. In rev-vdW-DF2, 7 differences between them of over 0.2 eV (0.61 on average) were 25% off, and 100% had the right sign. So rev-vdW-DF2 missed our pass mark (0.2 eV and 25%, with differences under 50% off and 85% right in sign). Trends between faces are barely tested. No measured case had a halogen, a precursor or a large ligand, or was on Mo or a compound.", "That check is of clean faces. Among spectators only two values were checked, water's binding among O on Ru and CO's barrier to burning among O on Rh (with 0.44 of a layer, against the measured 0.5), and the mean absolute error was 0.18 eV (20% of the mean size) in rev-vdW-DF2, 0.33 (37%) in r²SCAN+rVV10, 0.18 (21%) in optB88-vdW and 0.27 (30%) in RPBE. These are too few for a pass.", "A lower arrangement may exist. A fragment that is no step's reactant has seldom had such a start.", "Of 161 random states and tops on covered faces, a search twice as long from another seed found one lower by over 0.1 eV for 29 (18%), by 1.12 eV at most, and only a higher one for 25. It found one for 1 of the 2 that had none.", "In 14 random cases with no spin in the narrower cells, VASP's r²SCAN+rVV10 gave the saddles' heights over their two ends within 0.008 eV of this program's on average (1.0% of their mean size), and 0.04 eV at worst."], "search": "The learned potential PET-MAD relaxed 66 starts, and then 32 changes to the lowest. Some were set aside, as it bonded to a spectator (4 starts); a spectator broke up (2 starts). Another learned potential relaxed the lowest again. DFT relaxed 4 of the proposed structures.", "reaction": "0.5 H2(g) → H*", "its_energy_eV": {"covered": {"rev-vdW-DF2": -0.67, "r²SCAN+rVV10": -0.78, "optB88-vdW": -0.65, "RPBE": -0.57, "range": "0.21 eV, 31% of their mean size (0.13 eV without RPBE)", "signs": "agree"}, "clean": {"rev-vdW-DF2": -0.64, "r²SCAN+rVV10": -0.76, "optB88-vdW": -0.61, "RPBE": -0.53}}, "rise_from_the_clean_face_eV": {"rev-vdW-DF2": -0.03, "r²SCAN+rVV10": -0.02, "optB88-vdW": -0.04, "RPBE": -0.04, "range": "0.02 eV, of values near zero (0.02 eV without RPBE)", "signs": "too near zero to tell"}, "in_rev-vdW-DF2": {"bonded": "H to 2 Ru", "bonded_on_the_clean_face": "H to 2 Ru", "bonds_to_the_slab_Å": {"H1–Ru(s)": [1.82, 1.82]}, "bader_charge_e": -0.29, "work_function_eV": {"the_layer_alone": 4.11, "with_it": 4.15}, "wavenumbers_cm-1": "334 1037 1283", "to_the_nearest_spectators_Å": ["H1–H(l) 3.64", "H1–H(l) 3.96"], "structure_Å": "H1 0.00 0.00 1.00; Ru(s) -0.31 1.35 -0.17; Ru(s) 0.98 -0.98 -0.17; H(l) -1.43 3.02 2.43; H(l) -3.56 -1.32 2.12"}, "notes": ["Some of the clean face's values are from a cell of another width."], "run_times": ["a search for a fragment's layers with the learned potential PET-MAD (180 atoms): 2,942 s on 16 vCPUs (AMD EPYC).", "anneals by molecular dynamics, and relaxations with a learned potential, and not DFT (132 atoms): 115 s on one shared H100.", "relaxations with a learned potential, and not DFT, 2 runs (132 to 133 atoms): 2 s each on one shared H100.", "rev-vdW-DF2 relaxation of a slab in our DFT code, 8 runs (132 to 133 atoms): 190 to 997 s each on 16 vCPUs (AMD EPYC, Intel Xeon).", "rev-vdW-DF2 single point on a slab in our DFT code, with a search for lower electronic states, 4 runs (132 to 133 atoms): 56 to 2,116 s each on 16 vCPUs (AMD EPYC, Intel Xeon).", "a search for a fragment's poses with the learned potential PET-MAD (101 atoms): 103 s on 16 vCPUs (AMD EPYC).", "a search for a fragment's poses among spectators with the learned potential PET-MAD (133 atoms): 357 s on 16 vCPUs (Intel Xeon).", "r²SCAN+rVV10 single point on a slab in our DFT code, with a search for lower electronic states, 2 runs (132 to 133 atoms): 345 to 415 s each on 16 vCPUs (AMD EPYC, Intel Xeon).", "optB88-vdW single point on a slab in our DFT code, with a search for lower electronic states, 2 runs (132 to 133 atoms): 77 to 97 s each on 16 vCPUs (AMD EPYC).", "RPBE single point on a slab in our DFT code, with a search for lower electronic states, 2 runs (132 to 133 atoms): 42 to 187 s each on 16 vCPUs (AMD EPYC, Intel Xeon).", "rev-vdW-DF2 force constants of an adsorbate by finite differences in our DFT code (133 atoms): 180 s on 16 vCPUs (AMD EPYC)."]}